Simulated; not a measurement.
{"material": "amorphous SiO₂/largely crystalline HfO₂ with an oxide layer of 50% Ho and 50% Tl", "family": "dipole layers between amorphous silica and largely crystalline hafnia", "design": {"dopant": "Ho", "codopant": "Tl", "share": 50}, "added_cations_1e14_per_cm2": {"Ho": 3.63, "Tl": 3.63}, "method": "Learned potentials made this structure. NEP89 quenched the two films, and PET-MAD relaxed them, and then, with every mass set to 25 u, melted the middle of the stack at 5000 K, held it at 3200 K for 4.5 ps, cooled it to 1400 K in 9 ps and then to 100 K, and relaxed it. r²SCAN in our DFT code at 500 eV (PAW, Γ point, dipole correction) then relaxed it for up to 12 steps, towards 0.12 eV/Å. Atoms tagged 0 stayed where the potentials put them, and those tagged 2 moved as one body. The undoped stacks' and crystalline oxides' values were calculated beforehand in our DFT code, with the same PAW files. A threshold shift is the vacuum step of a blank, which is the same stack with a layer of HfO₂, less this stack's. The learned potential is poor for open 4f shells, so it melted Y in place of Ho, and only the DFT relaxation tells the two apart. There Ho is trivalent, with its 4f electrons held in the core, so their levels are left out of the gap.", "check_against_measurements": "This method missed its check: for six elements, differences between mean shifts were 0.32 V off, where 0.25 was allowed and predicting no change gives 0.44. That supports a large change's direction, and not its size. The other quantities are unchecked. No measured shift was compared for Ho. No measured shift was compared for Tl.", "limits": "There is no silicon channel, gate metal or fixed charge, and the layer was put at the interface by hand. The potentials have no explicit long-range electrostatics. PET-MAD's energies favour large dipoles more than r²SCAN's do, so it probably exaggerates differences between layers. The slab's free faces can set its gap. The melt's height is fixed by an assumed volume for each oxide, which the added thickness mostly repeats.", "note": "This is one small glass. Its step scatters from glass to glass by 0.6 to 1.2 V, depending on the layer, so only the mean of many is a prediction. A state's shares are as our DFT code divides it among the atoms, and another division would give other shares.", "caution": "Some of these results are doubtful; see the notes after them.", "zero_of_the_shifts": "The blank only adds HfO₂ to HfO₂, which should shift nothing, yet its vacuum step lies 0.26 ± 0.05 V from that of the stack with no layer, for an unknown cause. So the zero of these shifts is unsure by about that much, and those from the blank were mostly more negative than the measured ones.", "threshold_shift_of_all_cells_V": {"mean": -0.807, "standard_error": 0.076, "cells": 126, "mean_from_the_stack_with_no_layer": -0.536}, "r2SCAN": {"vacuum_step_hafnia_less_silica_eV": -1.315, "slab_gap_eV": 4.108, "highest_filled_state_shares": {"O": 0.92, "Si": 0.0, "Hf": 0.03, "Tl": 0.03, "Ho": 0.02}, "lowest_empty_state_shares": {"O": 0.37, "Si": 0.01, "Hf": 0.06, "Tl": 0.53, "Ho": 0.03}, "threshold_shift_V": -0.51, "largest_force_left_eV_per_angstrom": 0.093, "dopants": {"Ho": {"effective_coordination_number": 4.95, "oxygen_bond_angstrom": 2.226, "share_of_its_oxygens_on_Si": 0.42, "share_of_its_oxygens_on_Hf": 0.58}, "Tl": {"effective_coordination_number": 2.21, "oxygen_bond_angstrom": 2.556, "share_of_its_oxygens_on_Si": 0.5, "share_of_its_oxygens_on_Hf": 0.5}}, "Si_O_Si_bridges": 43, "oxygens_on_one_Si": 10, "O_O_bonds": 0}, "structure_from_the_learned_potentials": {"cell_angstrom": [10.5, 10.5, 29.0], "elements": "O Si O O O O O O Si Si O O O Si O O O Si O O Si O O O Si Si O Si Si Si Si O O O O O O Si Si O Si O Si O O O O O Si Si O O O Si O O O Si O O Si O Si O O Si Si O O O O O Hf O O O Hf O O O O O O O O O Hf O Hf O O O O O O O Hf O O O O O Hf O Hf O O O Hf O Hf Hf Hf O O O Hf O Hf Hf O O O Hf Hf O Hf O Hf O O Hf O O O Hf O Hf Hf Hf O Hf O O O O Tl Ho O Tl Ho O Ho Tl O Ho Tl O O O", "tags": "1100001100011111010100011011000110001000100101011100010010010101011010002121112222112222121221221112211112122222121211112112212221221111121221111111111111111111", "positions_angstrom": [[10.009, 6.606, 11.77], [0.806, 1.093, 9.168], [7.84, 9.416, 5.57], [8.157, 5.403, 7.359], [1.144, 0.239, 5.816], [3.814, 4.537, 5.557], [6.126, 8.856, 10.295], [6.504, 0.89, 9.708], [5.002, 1.686, 6.092], [2.759, 5.348, 6.52], [5.724, 2.92, 5.346], [1.58, 0.036, 10.072], [4.085, 10.195, 9.276], [2.988, 9.807, 10.45], [6.669, 4.338, 11.852], [4.161, 2.969, 13.992], [7.448, 3.324, 8.867], [10.107, 5.205, 11.021], [1.737, 1.59, 7.938], [10.43, 8.061, 14.943], [8.158, 5.497, 5.731], [0.932, 2.723, 5.618], [3.029, 6.828, 5.938], [9.228, 5.1, 9.691], [9.3, 8.071, 11.555], [9.995, 9.21, 8.622], [9.604, 8.56, 10.05], [0.929, 3.315, 11.351], [6.322, 9.556, 6.136], [4.019, 7.942, 6.554], [8.679, 4.283, 8.409], [5.255, 5.69, 9.927], [9.982, 3.864, 11.985], [1.177, 5.092, 6.418], [6.14, 9.698, 7.754], [0.122, 8.522, 5.573], [2.061, 2.834, 12.364], [4.744, 5.787, 8.416], [5.435, 4.437, 5.8], [9.903, 0.354, 8.671], [5.385, 4.392, 10.947], [5.652, 0.36, 5.475], [0.051, 3.935, 6.196], [2.442, 5.125, 13.683], [9.838, 3.474, 7.591], [5.147, 3.092, 9.998], [8.956, 8.503, 7.609], [2.738, 8.218, 10.525], [0.624, 9.016, 13.794], [6.163, 2.326, 9.003], [4.578, 7.365, 7.99], [5.369, 8.294, 5.722], [9.338, 4.465, 5.242], [6.234, 8.483, 11.877], [8.583, 6.984, 5.331], [2.973, 9.179, 6.463], [0.508, 2.352, 10.147], [1.333, 9.26, 6.42], [5.412, 1.902, 7.637], [1.234, 4.882, 10.762], [9.041, 8.372, 5.988], [3.513, 10.47, 11.812], [1.845, 1.586, 6.319], [6.185, 9.749, 12.861], [5.596, 4.886, 7.363], [3.178, 3.834, 13.078], [5.685, 10.01, 9.261], [3.397, 1.702, 5.909], [10.034, 9.078, 12.559], [3.217, 5.222, 8.102], [0.969, 8.95, 7.977], [6.674, 5.241, 5.102], [6.5, 7.748, 23.472], [3.801, 4.345, 18.276], [10.456, 6.01, 23.845], [10.112, 9.832, 17.489], [9.478, 0.606, 19.051], [9.407, 2.44, 20.136], [2.398, 9.506, 23.892], [5.203, 9.497, 23.842], [2.717, 4.251, 22.068], [10.497, 4.262, 21.882], [7.452, 0.533, 18.858], [6.791, 7.946, 18.464], [2.399, 6.0, 23.886], [7.973, 0.752, 22.081], [6.499, 0.749, 23.468], [7.645, 9.502, 23.898], [7.842, 6.191, 18.632], [0.004, 0.753, 21.885], [6.526, 6.024, 20.183], [10.449, 2.513, 23.836], [2.722, 0.751, 22.077], [6.355, 2.414, 16.109], [5.254, 7.743, 21.883], [7.975, 7.756, 22.087], [2.821, 2.434, 18.535], [4.0, 4.57, 11.829], [4.591, 0.12, 15.23], [5.246, 4.248, 21.876], [2.393, 2.505, 23.887], [9.41, 9.406, 20.226], [5.633, 0.96, 19.757], [9.572, 1.795, 17.371], [4.536, 1.946, 15.671], [0.005, 7.767, 21.892], [9.571, 7.296, 18.016], [7.969, 4.257, 22.075], [3.837, 6.0, 22.359], [7.64, 2.502, 23.887], [9.087, 6.006, 22.371], [1.249, 4.254, 23.465], [0.543, 8.113, 16.802], [5.252, 0.744, 21.88], [4.046, 2.462, 20.21], [5.202, 5.993, 23.837], [10.45, 7.688, 19.83], [2.156, 9.429, 16.551], [3.04, 9.639, 18.302], [5.304, 7.669, 19.746], [5.198, 2.501, 23.834], [1.582, 8.33, 18.911], [2.678, 2.236, 16.509], [1.255, 7.756, 23.475], [1.25, 0.755, 23.47], [3.996, 6.057, 20.23], [3.838, 9.501, 22.364], [7.645, 5.999, 23.896], [9.082, 2.506, 22.362], [1.729, 0.702, 18.696], [10.455, 9.514, 23.856], [3.833, 2.502, 22.357], [6.497, 2.76, 19.606], [4.428, 0.841, 18.119], [3.962, 7.686, 18.211], [10.293, 4.256, 19.704], [6.488, 4.859, 17.957], [6.495, 4.25, 23.464], [2.662, 6.049, 18.521], [9.091, 9.506, 22.376], [2.723, 7.754, 22.08], [5.353, 4.408, 19.659], [1.154, 5.926, 19.819], [9.16, 6.058, 20.279], [7.741, 7.786, 11.939], [2.042, 8.291, 13.359], [0.712, 4.61, 15.42], [0.822, 0.852, 16.331], [9.082, 4.573, 18.155], [7.356, 1.408, 12.531], [2.856, 6.7, 11.947], [4.431, 9.563, 20.098], [7.676, 2.907, 17.69], [7.045, 5.442, 13.832], [4.971, 7.563, 12.431], [4.006, 9.494, 13.548], [7.273, 9.583, 16.548], [1.276, 3.589, 18.65], [1.628, 6.37, 16.861], [0.803, 0.016, 14.349]]}, "structure_after_r2SCAN": {"cell_angstrom": [10.5, 10.5, 29.0], "elements": "O Si O O O O O O Si Si O O O Si O O O Si O O Si O O O Si Si O Si Si Si Si O O O O O O Si Si O Si O Si O O O O O Si Si O O O Si O O O Si O O Si O Si O O Si Si O O O O O Hf O O O Hf O O O O O O O O O Hf O Hf O O O O O O O Hf O O O O O Hf O Hf O O O Hf O Hf Hf Hf O O O Hf O Hf Hf O O O Hf Hf O Hf O Hf O O Hf O O O Hf O Hf Hf Hf O Hf O O O O Tl Ho O Tl Ho O Ho Tl O Ho Tl O O O", "tags": "1100001100011111010100011011000110001000100101011100010010010101011010002121112222112222121221221112211112122222121211112112212221221111121221111111111111111111", "positions_angstrom": [[10.046, 6.59, 11.759], [0.826, 1.074, 9.177], [7.84, 9.416, 5.57], [8.157, 5.403, 7.359], [1.144, 0.239, 5.816], [3.814, 4.537, 5.557], [6.192, 8.846, 10.278], [6.538, 0.892, 9.699], [5.002, 1.686, 6.092], [2.759, 5.348, 6.52], [5.724, 2.92, 5.346], [1.604, -0.004, 10.054], [4.124, 10.203, 9.314], [3.018, 9.806, 10.474], [6.719, 4.342, 11.815], [4.292, 3.061, 13.998], [7.448, 3.324, 8.867], [10.161, 5.19, 11.009], [1.737, 1.59, 7.938], [10.61, 8.091, 14.966], [8.158, 5.497, 5.731], [0.932, 2.723, 5.618], [3.029, 6.828, 5.938], [9.251, 5.078, 9.696], [9.398, 8.082, 11.575], [9.995, 9.21, 8.622], [9.644, 8.569, 10.06], [0.998, 3.32, 11.358], [6.322, 9.556, 6.136], [4.019, 7.942, 6.554], [8.679, 4.283, 8.409], [5.286, 5.69, 9.914], [10.049, 3.862, 11.994], [1.177, 5.092, 6.418], [6.14, 9.698, 7.754], [0.122, 8.522, 5.573], [2.14, 2.881, 12.389], [4.744, 5.787, 8.416], [5.435, 4.437, 5.8], [9.903, 0.354, 8.671], [5.421, 4.395, 10.927], [5.652, 0.36, 5.475], [0.051, 3.935, 6.196], [2.538, 5.182, 13.691], [9.838, 3.474, 7.591], [5.152, 3.082, 10.003], [8.956, 8.503, 7.609], [2.81, 8.213, 10.548], [0.773, 9.048, 13.803], [6.167, 2.322, 8.998], [4.578, 7.365, 7.99], [5.369, 8.294, 5.722], [9.338, 4.465, 5.242], [6.328, 8.537, 11.868], [8.583, 6.984, 5.331], [2.973, 9.179, 6.463], [0.568, 2.316, 10.188], [1.333, 9.26, 6.42], [5.412, 1.902, 7.637], [1.279, 4.866, 10.727], [9.041, 8.372, 5.988], [3.516, 10.49, 11.838], [1.845, 1.586, 6.319], [6.232, 9.844, 12.788], [5.596, 4.886, 7.363], [3.262, 3.882, 13.092], [5.718, 10.008, 9.268], [3.397, 1.702, 5.909], [10.194, 9.063, 12.56], [3.217, 5.222, 8.102], [0.969, 8.95, 7.977], [6.674, 5.241, 5.102], [6.785, 7.955, 23.455], [4.066, 4.534, 18.254], [10.741, 6.217, 23.828], [10.367, 10.022, 17.467], [9.785, 0.815, 19.048], [9.688, 2.645, 20.117], [2.683, 9.713, 23.875], [5.488, 9.704, 23.824], [3.001, 4.458, 22.051], [10.782, 4.469, 21.865], [7.732, 0.77, 18.835], [7.057, 8.144, 18.438], [2.683, 6.207, 23.869], [8.257, 0.959, 22.064], [6.783, 0.956, 23.451], [7.929, 9.709, 23.881], [8.104, 6.382, 18.605], [0.288, 0.96, 21.868], [6.792, 6.222, 20.153], [10.733, 2.72, 23.819], [3.007, 0.958, 22.06], [6.575, 2.576, 16.152], [5.538, 7.95, 21.866], [8.26, 7.963, 22.07], [3.062, 2.633, 18.503], [4.061, 4.614, 11.828], [4.803, 0.277, 15.167], [5.531, 4.455, 21.858], [2.677, 2.712, 23.87], [9.678, 9.615, 20.209], [5.886, 1.166, 19.726], [9.849, 1.984, 17.353], [4.766, 2.072, 15.697], [0.29, 7.974, 21.875], [9.838, 7.487, 18.001], [8.254, 4.464, 22.058], [4.121, 6.207, 22.342], [7.924, 2.709, 23.87], [9.372, 6.213, 22.354], [1.534, 4.461, 23.448], [0.796, 8.298, 16.794], [5.536, 0.951, 21.863], [4.309, 2.646, 20.18], [5.486, 6.2, 23.82], [10.706, 7.895, 19.819], [2.409, 9.621, 16.546], [3.285, 9.834, 18.296], [5.574, 7.872, 19.721], [5.482, 2.708, 23.817], [1.831, 8.552, 18.912], [2.884, 2.392, 16.492], [1.539, 7.963, 23.458], [1.534, 0.962, 23.453], [4.266, 6.26, 20.208], [4.123, 9.708, 22.347], [7.929, 6.206, 23.879], [9.367, 2.713, 22.345], [1.954, 0.902, 18.688], [10.739, 9.721, 23.839], [4.118, 2.709, 22.34], [6.763, 2.96, 19.604], [4.672, 1.055, 18.066], [4.214, 7.887, 18.205], [10.551, 4.47, 19.69], [6.754, 5.03, 17.943], [6.779, 4.457, 23.446], [2.926, 6.232, 18.524], [9.376, 9.713, 22.359], [3.008, 7.96, 22.063], [5.623, 4.602, 19.631], [1.409, 6.141, 19.805], [9.415, 6.266, 20.26], [7.834, 7.866, 11.984], [2.204, 8.335, 13.394], [0.85, 4.844, 15.493], [1.054, 1.019, 16.303], [9.339, 4.755, 18.143], [7.406, 1.522, 12.455], [3.016, 6.769, 12.02], [4.706, 9.779, 20.064], [7.944, 3.066, 17.704], [6.97, 5.525, 13.783], [5.095, 7.599, 12.466], [4.136, 9.587, 13.568], [7.662, 9.816, 16.559], [1.549, 3.816, 18.653], [1.901, 6.574, 16.863], [0.934, 0.044, 14.38]]}, "notes_on_the_results": {"known_limit": "Where our DFT code holds a lanthanide's 4f shell in the core, it uses pslibrary's PAW files with an added f projector. That projector was set by agreement with VASP, so a repeat in VASP isn't wholly independent. "}, "run_times": ["melt and quench of 2 cells with the learned potential PET-MAD, 64 runs (160 atoms): 2,707 to 10,926 s each on 4 vCPUs (AMD EPYC, Intel Xeon).", "r²SCAN relaxation in our DFT code, 126 runs (160 atoms): 123 to 1,698 s each on 16 vCPUs (AMD EPYC, Intel Xeon).", "HSE06 single point in our DFT code, 4 runs (160 atoms): 469 to 783 s each on 16 vCPUs (AMD EPYC, Intel Xeon)."]}